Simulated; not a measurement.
{"formula": "Tl2WI2Cl4", "space_group": "C2/m", "property": "relaxed structure and formation energy", "method": {"name": "r²SCAN+U+rVV10 (U = 3 eV on W)", "program": "dft", "known_error": "On oxides and halides with a U in our tests, it missed measured formation enthalpies by 0.03 eV per atom and volumes by 2% on average. Its competing phases and elements may have used any of our builds. Put on one zero, their energies agreed within 0.13 meV per atom in nine of ten, but about one magnetic run in fifty ended in another state."}, "notes": ["A learned potential took the relaxation's first steps, and DFT finished it. No distortion of lower symmetry was looked for, except any that an order of spins or orbitals brings, so the crystal may be unstable against one.", "The values with spin–orbit coupling rest on a further run, with no atom moved and the spins started along c. All the others leave it out.", "The hull is built from a list of measured and predicted phases of these elements, in the same method. Most of those were relaxed by a learned potential and then loosely by DFT, which in a few left the potential's cell as it was.", "The energies of the metals with a U, and of O₂, F₂ and Cl₂, each have a shift that is fitted to measured formation enthalpies.", "The formation energy is relative to hcp Tl, W's fitted energy, solid I₂ and Cl₂'s fitted energy.", "Our list of phases has no other structure of this formula, so none was compared.", "Its gap is called direct or indirect in the zone of the magnetic cell, which is twice as large as the crystal's primitive cell and folds its bands.", "The formation energy isn't corrected for spin–orbit coupling.", "The magnetic orders were compared without spin–orbit coupling, which is strong on W, and can change which is lowest.", "r²SCAN+U+rVV10 can choose the wrong magnetic order, or give one to a crystal that really has none."], "caution": "Some of these results are doubtful; see the notes after them.", "values": {"formation_energy_eV_per_atom": -0.919, "energy_above_hull_meV_per_atom": 10, "band_gap_eV": 1.19, "gap_is_direct": false, "least_direct_gap_eV": 1.38, "density_g_per_cm3": 5.97, "volume_Å3_per_atom": 30.54, "magnetic_order": "antiferromagnetic", "kind_of_order_is_decided_in_this_method": true, "net_moment_μB_per_formula_unit": 0.0, "band_gap_with_spin_orbit_eV": 1.17, "dimensions_of_bonding": 3, "is_polar": false, "nearest_neighbours_Å": {"W–Cl": 2.38, "W–I": 2.8, "Tl–Cl": 3.4}, "neighbours": {"Tl": "8 Cl (4 at 3.40, 2 at 4.05 and 2 at 4.08 Å) and 4 I (1 at 3.52, 2 at 3.58 and 1 at 3.59 Å)", "W": "4 Cl at 2.38 Å and 2 I at 2.80 Å [WCl₄I₂ octahedron]", "I": "1 W at 2.80 Å and 4 Tl (1 at 3.52, 2 at 3.58 and 1 at 3.59 Å)", "Cl": "1 W at 2.38 Å and 4 Tl (2 at 3.40, 1 at 4.05 and 1 at 4.08 Å)"}, "lowest_mixture_of_other_formulas": [{"formula": "Tl2WCl6", "space_group": "Fm-3m", "share_of_atoms": 0.333, "formation_energy_eV_per_atom": -1.171, "structure_is_from": "the Materials Project"}, {"formula": "WCl3", "space_group": "R-3", "share_of_atoms": 0.296, "formation_energy_eV_per_atom": -1.085}, {"formula": "TlI", "space_group": "Cmcm", "share_of_atoms": 0.222, "formation_energy_eV_per_atom": -0.724, "structure_is_from": "the Materials Project"}, {"formula": "TlI3", "space_group": "Pnma", "share_of_atoms": 0.148, "formation_energy_eV_per_atom": -0.383, "structure_is_from": "the Materials Project"}], "energy_above_that_mixture_meV_per_atom": 10}, "structure": {"cell": {"a": 13.191, "b": 7.012, "c": 7.106, "beta": 123.25}, "sites": [["Tl", "4i", 0.2478, 0, 0.7961], ["W", "2a", 0, 0, 0], ["I", "4i", 0.2515, 0, 0.3045], ["Cl", "8j", 0.0209, 0.2392, 0.7862]], "relaxed_in": "r²SCAN+U+rVV10 (U = 3 eV on W)", "before_relaxation": {"source": "a calculated one from the Alexandria database", "space_group": "C2/m", "cell": {"a": 13.44, "b": 7.207, "c": 7.335, "beta": 122}, "sites": [["Tl", "4i", 0.255, 0, 0.8117], ["W", "2a", 0, 0, 0], ["I", "4i", 0.2411, 0, 0.3024], ["Cl", "8j", 0.0287, 0.2331, 0.8023]]}}, "notes_on_the_results": {"notes": ["Through its 4 I and 8 Cl, Tl shares faces with 6 Tl and 4 W, and corners with 12 Tl. Through its 2 I and 4 Cl, W shares faces with 8 Tl.", "Occupations of the d shells' natural orbitals, out of 1 for each spin, with U = 3 eV on W: W, majority 0.99 × 2, 0.44, 0.42, 0.25 and minority 0.39, 0.37, 0.18, 0.14 × 2.", "The electrons with a U may settle in several states, and this is the lowest that a search found in this cell.", "The gap in r²SCAN+U+rVV10 may be too narrow, but a U on Mo or W can also open a gap in a crystal that is really a metal."]}, "run_times": {"relaxation_and_ground_state": ["The learned potential PET-MAD, first guess at the structure, which DFT may not use (9 atoms): 20 s on 4 vCPUs (Intel Xeon).", "r²SCAN+U+rVV10 single point, 12 runs: from 7 s (9 atoms, 3×3×3 k-mesh, light settings) to 27 s (18 atoms, 15 k-points, spin-polarised, light settings) on 4 vCPUs (Intel Xeon), summing to 4.1 min.", "r²SCAN+U+rVV10 single point, 3 runs (18 atoms, spin-polarised, light settings): from 10 s (18 k-points) to 11 s (16 k-points) on 16 vCPUs (Intel Xeon), summing to 31 s.", "r²SCAN+U+rVV10 search for the lowest filling of the orbitals, 2 runs (spin-polarised, light settings): 39 s (18 atoms, 4 k-points) and 2.7 min (9 atoms, 2×2×2 k-mesh) on 4 vCPUs (Intel Xeon).", "r²SCAN+U+rVV10 relaxation, 3 runs (spin-polarised): from 19 s (9 atoms, 48 k-points, 7 steps) to 37 s (18 atoms, 72 k-points, 3 steps) on 16 vCPUs (Intel Xeon), summing to 77 s.", "r²SCAN+U+rVV10 single point with band energies, 4 runs (18 atoms, spin-polarised): from 21 s (12 k-points, bands at 13 k-points) to 78 s (72 k-points, bands at 63 k-points) on 16 vCPUs (Intel Xeon), summing to 3.2 min.", "r²SCAN+U+rVV10+SOC single point with band energies (18 atoms, 12 k-points, bands at 13 k-points): 54 s on 16 vCPUs (Intel Xeon).", "Together these used 2.1 vCPU-hours."]}}